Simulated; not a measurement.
{"formula": "CuCl", "space_group": "F-43m", "property": "second-order optical susceptibility", "method": {"name": "r²SCAN perturbation theory to third order, for the electrons at low frequency with the ions held", "program": "The DFT code, with our own scripts for the figures over directions", "known_error": "The error of these figures isn't known, since our tests against measurement counted no such run."}, "notes": ["The response has local fields but no excitons, and keeps r²SCAN's own gap, which is about 1.0 eV on its k-mesh, though a mesh can miss the band edges.", "Copper's filled 3d levels lie too high in r²SCAN, which often makes the gap far too narrow, so the electrons' response may be several times too large.", "A direction in square brackets is a lattice vector's.", "The remaining notes are on the crystal's structure and ground state.", "Another structure of this formula, one from Alexandria in space group I4/m, lies 24 meV per atom below the crystal.", "A real form can lie above another if it is made at high pressure or temperature. DFT can also misrank two forms, as r²SCAN puts rutile above anatase, and hcp Co above bcc.", "r²SCAN binds monovalent Cu in halides too weakly against divalent Cu and the metal, by 0.3 to 0.5 eV for each Cu atom in our tests against measurement. So it makes the real CuCl, CuBr and CuI unstable, and halides with less Cu too stable.", "r²SCAN puts Cu's and Ag's filled d levels too high, so such a compound's gap is typically 1 to 2 eV too narrow, and can close."], "values": {"powder_d_pm_per_V": null, "largest_d_with_pump_and_harmonic_polarised_alike_pm_per_V": null}, "structure": {"cell": {"a": 5.357}, "sites": [["Cu", "4a", 0, 0, 0], ["Cl", "4c", 0.25, 0.25, 0.25]], "relaxed_in": "r²SCAN", "starting_structure": "a measured one from the Crystallography Open Database"}, "ground_state": {"method": "r²SCAN", "program": "dft", "energy_above_hull_meV_per_atom": 53, "magnetic_order": "none"}, "notes_on_the_results": {"notes": ["This run failed a check, so its figures are only in these notes, as calculated, and aren't given as values. The crystal has Cu with Cl or Br, and its gap in r²SCAN is under 2 eV. In our tests r²SCAN made the susceptibilities of CuCl and CuBr a quarter larger than HSE06 did, which by Miller's rule doubles χ⁽²⁾.", "d = χ⁽²⁾/2 in pm/V, with x, y and z along a, b and c: d₁₄ = −40.0, and symmetry gives the rest.", "Kurtz and Perry's root mean square over orientations, as for a powder, is 33.8 pm/V. With the pump and its harmonic polarised alike, d reaches 46.2 pm/V, along [111].", "The electrons' refractive index at low frequency is 2.120. Miller's ratio, the powder's d over the cube of the mean susceptibility of 3.49, is 0.793 pm/V. The run bounds its own numerical error at 0.01 pm/V in an entry of d."]}, "run_times": {"this_property": ["r²SCAN DFPT Raman tensors and χ⁽²⁾ with their ground state (2 atoms, 6×6×6 k-mesh, 11×11×11 k-mesh for the density and further k-points of its own for the field's response): 33 s on 16 vCPUs (Intel Xeon)."]}}